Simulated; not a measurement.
{"formula": "NbNi4Ag", "space_group": "F-43m", "property": "electric field gradients and quadrupole couplings", "method": {"name": "r²SCAN", "program": "our DFT code", "known_error": "In our tests on 74 crystals, 83 quadrupole couplings of various elements lay typically 10% from the measured ones, and within 25% four times in five, though small ones can be far off."}, "notes": ["The gradients are for atoms at rest. Vzz is the tensor's principal value of largest size. A coupling is the size of eQVzz/h, for the isotope's tabulated quadrupole moment Q (Stone, IAEA, INDC(NDS)-0833, 2021).", "The gradient at Ni is less sure than the known error says. In our repeats of gradients over 0.3 × 10²¹ V/m² that passed our other checks, our DFT code's and VASP's sizes differed by over a quarter at 17 of 48 sites of Ni and 12 of 44 of Ir, against 4% of all others."], "values": {"sites": {"Nb": {"Vzz_1e21_V_per_m2": 0.0}, "Ni": {"Vzz_1e21_V_per_m2": -3.42, "asymmetry": 0.0, "Vzz_axis": "along ⟨111⟩", "isotope": "61Ni", "quadrupole_coupling_size_MHz": 13.4, "highest_NQR_line_MHz": 6.71}, "Ag": {"Vzz_1e21_V_per_m2": 0.0}}}, "structure": {"cell": {"a": 6.681}, "sites": [["Nb", "4a", 0, 0, 0], ["Ni", "16e", 0.6249, 0.6249, 0.6249], ["Ag", "4c", 0.25, 0.25, 0.25]], "relaxed_in": "r²SCAN", "starting_structure": "a calculated one from the Alexandria database"}, "ground_state": {"method": "r²SCAN", "program": "our DFT code", "energy_above_hull_meV_per_atom": 70, "magnetic_order": "none"}, "notes_on_the_results": {"notes": ["Among the atoms of Ni, Vzz lies along 4 different directions.", "By Löwdin's projections, Ni's d orbitals hold 8.85 electrons, and dxy + dx²−y² − (dxz + dyz)/2 − dz² is +0.04, with z along the axis of Vzz. These counts move charge from anions to cations, so they compare only between sites with like neighbours, and to about 0.03 electron. A positive imbalance makes Vzz more positive, but uneven p orbitals, which aren't counted, often outweigh it."]}, "run_times": {"this_property": ["Our DFT code, r²SCAN single point with electric field gradients, 2 runs (6 atoms): 19 s (14×14×14 k-mesh) and 30 s (17×17×17 k-mesh) on 4 vCPUs.", "Our DFT code, r²SCAN single point (6 atoms, 11×11×11 k-mesh): 14 s on 4 vCPUs (AMD EPYC).", "Together these used 4.2 vCPU-minutes."]}}